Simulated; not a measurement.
{"formula": "ZnSn0.5Si0.5As2", "space_group": "I-42d", "property": "random alloy", "of": {"alloy": "ZnSn1-xSixAs2", "x": 0.5}, "method": {"name": "r²SCAN+rVV10 on a special quasirandom cell of 96 atoms, at 0 K and without the entropy of mixing; the gap is HSE06's without spin–orbit coupling, self-consistent on one k-point, plus what a dense mesh adds in the end members, and with degenerate band edges averaged", "program": "The DFT code, and icet 4.0 for the arrangement", "known_error": "In our tests on 14 alloys of tetrahedral semiconductors, the gap (with spin–orbit coupling, where that was calculated) was on average 0.2 eV narrower than the measured one (mostly at low temperature); outside the nitrides the bowing was on average 0.1 eV off, and usually too small; and six alloys' interaction parameters lay on average 0.03 eV from those fitted to phase diagrams, usually above."}, "notes": ["The distances are means over each shared site's 4 nearest atoms.", "The formation energy is relative to hcp Zn, diamond Si, grey Sn and grey As."], "structure": {"cell": {"a": 5.708, "c": 11.319}, "sites": [["Zn", "4a", 0, 0, 0], [{"Sn": 0.5, "Si": 0.5}, "4b", 0, 0, 0.5], ["As", "8d", 0.2439, 0.25, 0.125]], "relaxed_in": "r²SCAN+rVV10", "starting_structure": "one between the relaxed ZnSnAs2 and ZnSiAs2, both begun in the structure of ZnSnAs2, which is a measured one from the Crystallography Open Database"}, "values": {"band_gap_eV": 1.33, "band_gap_with_spin_orbit_eV": 1.26, "gap_type": "direct", "valence_top_at": "Γ", "conduction_bottom_at": "Γ", "bowing_at_this_x_eV": 0.5, "end_members_gaps_in_this_structure_eV": {"ZnSnAs2": 0.76, "ZnSiAs2": 1.75}, "mixing_energy_meV_per_atom": 11.8, "interaction_parameter_eV_per_shared_site": 0.189, "formation_energy_eV_per_atom": -0.246, "density_g_per_cm3": 5.2, "volume_Å3_per_atom": 23.05, "volume_above_vegards_law_percent": 0.0, "mean_nearest_neighbour_distances_Å": {"Sn–As": 2.59, "Si–As": 2.38}}, "ground_state": {"method": "r²SCAN+rVV10", "program": "dft", "energy_above_hull_meV_per_atom": 12}, "notes_on_the_results": {"notes": ["The gap with spin–orbit coupling is HSE06's, less the 0.07 eV that the coupling takes from r²SCAN+rVV10's gap in this cell.", "Two conduction states at Γ cross in this series. One is zinc blende's s-like state, which is the lower of the two in ZnSnAs2. The cations' order folds the other to Γ from zinc blende's zone boundary, and it's the lower in ZnSiAs2, whose least gap needn't be at Γ. This cell's edge is the s-like one, by an unfolding of its semilocal levels onto zinc blende, with the shift that HSE06 gives them in the end members. The bowing is taken between the end members' HSE06 gaps to that same state, which are 0.76 eV in ZnSnAs2 and 2.16 in ZnSiAs2.", "The structure is the supercell's average, in ZnSnAs2's symmetry, and the atoms lie up to 0.24 Å from its sites. A learned potential took the relaxation's first steps, and DFT finished it."]}, "run_times": {"this_property": ["r²SCAN+rVV10 single point, 6 runs (8 atoms): from 6 s (75 k-points) to 12 s (75 k-points, spin-polarised) on 4 vCPUs (AMD EPYC), summing to 54 s.", "r²SCAN+rVV10 relaxation (8 atoms, 5×5×5 k-mesh, 5 steps): 11 s on 4 vCPUs (AMD EPYC).", "r²SCAN+rVV10 single point with band energies, 2 runs (8 atoms, 147 k-points): 7 s (bands at 3 k-points) and 15 s (bands at 70 k-points) on 4 vCPUs (AMD EPYC).", "r²SCAN+rVV10+SOC single point with band energies, 2 runs (8 atoms, 75 k-points): 11 s (bands at 8 k-points) and 13 s (with a search for the band edges over many further k-points) on 16 vCPUs (AMD EPYC).", "The learned potential PET-MAD, first guess at the structure, which DFT may not use (8 atoms): 14 s on 4 vCPUs (AMD EPYC).", "r²SCAN+rVV10 single point, 5 runs (8 atoms): from 11 s (96 k-points) to 27 s (75 k-points, spin-polarised) on 4 vCPUs, summing to 1.7 min.", "r²SCAN+rVV10 relaxation, 2 runs (8 atoms, 5 steps): 14 s (32 k-points) and 16 s (75 k-points) on 4 vCPUs (Intel Xeon).", "r²SCAN+rVV10 relaxation (96 atoms, 2×2×2 k-mesh, 5 steps): 4.9 min on 16 vCPUs (Intel Xeon).", "r²SCAN+rVV10 single point with band energies, 4 runs (8 atoms): from 8 s (75 k-points, bands at 11 k-points) to 30 s (75 k-points, bands at 61 k-points) on 4 vCPUs (Intel Xeon), summing to 62 s.", "r²SCAN+rVV10 single point with band energies (96 atoms, 1 k-point, bands at 1 k-point): 42 s on 16 vCPUs (Intel Xeon).", "The learned potential PET-MAD, relaxations of the shaken end members, with the choice of their supercell (96 atoms): 29 s on 4 vCPUs (Intel Xeon).", "HSE06 single point with band energies, 4 runs (8 atoms, bands at 4 k-points): from 15 s (12 k-points) to 62 s (5×5×5 k-mesh) on 16 vCPUs (Intel Xeon), summing to 2.5 min.", "icet and the learned potential PET-MAD, search for a special quasirandom structure, and its relaxation to start DFT from (96 atoms): 32 s on 4 vCPUs (Intel Xeon).", "r²SCAN+rVV10+SOC single point with band energies, 2 runs (8 atoms, 12 k-points, bands at 4 k-points): 37 to 44 s each on 4 vCPUs (Intel Xeon).", "r²SCAN+rVV10+SOC single point with band energies (96 atoms, 1 k-point, bands at 1 k-point): 67 s on 16 vCPUs (AMD EPYC).", "HSE06 single point with unfolded bands (96 atoms, 1 k-point, bands at 1 k-point): 20 min on 32 vCPUs (Intel Xeon).", "HSE06 single point with unfolded bands, 2 runs (8 atoms, 12 k-points, bands at 2 k-points): 2.1 to 2.8 min each on 16 vCPUs (Intel Xeon).", "r²SCAN+rVV10 single point with unfolded bands, 3 runs (bands at 2 k-points): from 13 s (8 atoms, 12 k-points) to 2.4 min (96 atoms, 1 k-point) on 16 vCPUs (Intel Xeon), summing to 2.8 min.", "Together these used 16 vCPU-hours.", "Of these, the runs added for a random alloy's supercell (methods run: r²SCAN+rVV10, a learned potential, HSE06, r²SCAN+rVV10+SOC) used 15 vCPU-hours.", "A calculation may also rest on runs that weren't added for it.", "Its runs, timed or not, include those on its pure end members."]}}